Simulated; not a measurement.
{"formula": "Be2PN3", "space_group": "Cmc2_1", "property": "point defect", "of": {"defect": "Be vacancy"}, "method": {"name": "r²SCAN supercell at one k-point, searched from several starting structures in PBEsol, corrected for its size, and set against HSE06's band edges", "program": "VASP 6.6.1, with our DFT code for the band edges and the permittivity, and pydefect 0.10.1 for the correction", "known_error": "This sort of defect wasn't checked systematically, but donors' levels deeper than 0.1 eV were 0.4 eV from measured ones on average, and anion vacancies' 0.6 eV, and localised holes were up to 0.8 eV too deep; formation energies were 0.5 eV off for Schottky and Frenkel pairs, nearly all in halides, and a like calculation of neutral oxygen vacancies was 0.8 eV off."}, "notes": ["Charges from +4 to −2 were calculated, in a supercell of 96 atoms whose images lie 9.7 Å apart. There, at one mean-value k-point, away from Γ, VASP relaxed 56 defect structures with PBEsol, and then, with r²SCAN, the best at each charge that the defect held. A relaxation stops, often at its first step in the second functional, once it is predicted to gain under 4 meV more in the first or 8 meV in the second, and that gain is counted. One that runs out of steps may have up to 50 meV left. The size correction (after Kumagai and Oba) uses a static permittivity of 8.3 to 9.4 by axis.", "At a charge of 0 or above, the vacancy's holes can bond the anions around it in many ways. So further starting structures brought those anions together, or moved one towards the empty site. The most promising new structures, if any, were also relaxed in r²SCAN, and count where it finds them clearly lower. A still lower one isn't ruled out.", "The remaining notes are on the crystal's structure and ground state.", "The gap in r²SCAN is typically 20 to 30% too narrow, by our tests."], "caution": "Some of these results are doubtful; see the notes after them.", "structure": {"cell": {"a": 8.428, "b": 4.873, "c": 4.564}, "sites": [["Be", "8b", 0.1714, 0.1613, 0], ["P", "4a", 0, 0.3236, 0.484], ["N", "4a", 0, 0.3509, 0.8554], ["N", "8b", 0.16, 0.1733, 0.3794]], "relaxed_in": "r²SCAN", "starting_structure": "a calculated one, made by putting other elements into a structure from the Materials Project or the Crystallography Open Database and relaxing it with the learned potential PET-OMat"}, "values": {"host_band_gap_eV": 6.33, "stable_charges": null, "transition_levels": [{"charges": "0/-1", "above_valence_band_eV": null, "below_conduction_band_eV": null}, {"charges": "-1/-2", "above_valence_band_eV": 2.56, "below_conduction_band_eV": 3.77, "kind": "hole localised at the defect"}], "formation_energy_with_fermi_level_at_valence_band_top_eV": {"+2": 4.31, "0": null, "-1": 6.67, "-2": 9.23}, "formation_energy_with_fermi_level_in_mid_gap_eV": 2.9, "growth_for_these_energies": {"favours_the_defect": "most", "chemical_potentials_from_elements_at_0_K_eV": {"Be": -1.96}, "in_equilibrium_with": ["N₂ gas at 1000 K and 1 bar", "elemental P"]}, "opposite_growth": {"chemical_potentials_from_elements_at_0_K_eV": {"Be": -0.91}, "in_equilibrium_with": ["solid Be₃N₂ from the Materials Project", "solid BeP₂ from the Materials Project"], "adds_to_formation_energy_eV": 1.05}, "unpaired_electrons": {"-1": 1, "-2": 0}, "capture_of_a_carrier": {"charge_before": -1, "captures": "electron", "zero_phonon_line_eV": 3.77, "relaxation_energy_eV": 0.87, "mean_phonon_energy_meV": 106, "huang_rhys_factor": 8.2, "classical_barrier_to_nonradiative_capture_eV": 2.41, "emission_peak_if_radiative_eV": 2.9, "emission_width_at_300_K_eV": 0.73}}, "ground_state": {"method": "r²SCAN", "program": "our DFT code", "energy_above_hull_meV_per_atom": 0, "magnetic_order": "none"}, "notes_on_the_results": {"notes": ["Aligned by the mean electrostatic potential, HSE06's valence-band top lies 0.71 eV below r²SCAN's, and its conduction-band bottom 0.08 eV above r²SCAN's, whose gap is 5.53 eV with the supercell's settings. Unless it is said below, a deep level stays put while those edges move, so its depth changes by that edge's shift.", "At the level (−1/−2) the hole is localised on a single N (one with 2 Be and 1 P neighbours). Its energy is taken from the orbital that it empties, in the distorted cell with that orbital filled, since r²SCAN would spread it out, and moves with the valence-band top from r²SCAN to HSE06.", "At a charge of −2, its 4 nearest N (at first 1.72 to 1.84 Å away) move about 0.15 Å outwards. At a charge of +2, one N atom nearby moves 1.9 Å, into the empty site, and then has 2 N at 1.40 to 1.50 Å. At a charge of −1 the defect has the localised hole. 68% of its orbital is on one N, with 9% on another N nearby. The first N's bond to P, of 1.54 Å, lengthens by 0.08 Å, and its 2 bonds to Be, of 1.64 Å, lengthen by 0.06 Å.", "At a charge of −1 the defect can capture an electron from the conduction-band bottom, which frees 3.77 eV. The atoms then move, by 0.8 amu^½ Å in mass-weighted distance, and give 0.87 eV to phonons, so the emission peaks at 2.90 eV. Of that relaxation, 0.26 eV is the correction for the cell's size, mostly for the ions' polarisation beyond it. The motion and its forces are only those within the cell. By the forces that set off that motion, the phonons' mean energy is 106 meV, and so the Huang–Rhys factor is 8.2. That makes the band 0.72 eV wide at half its height in the cold, and 0.73 eV at 300 K. The two states' parabolas cross 2.4 eV up, which is the classical barrier to capture without light. Any error in HSE06's gap passes into these energies. Stiff modes rule the phonons' mean energy, so the Huang–Rhys factor is a lower bound. The electron is taken from its band's edge, though by this method it first traps itself in this crystal, by perhaps 0.21 eV, which would lower the zero-phonon line by as much. In our tests in GaN, this method's emission peaks were 0.15 to 0.9 eV too low.", "These further numbers aren't settled. States at a charge of +4, +1 and 0 aren't counted, since this method can't put a further, loosely held hole on the same footing as the trapped first one. If they are counted, then by r²SCAN's own states, at +4, +3, +2, +1, 0, −1 and −2, without the trapped one, (+2/+1) lies 0.43 eV inside the valence band, (+4/+1) lies 0.33 eV above the valence-band top, (+1/0) lies 1.09 eV above the valence-band top and (0/−1) lies 1.96 eV above the valence-band top.", "Whether a charge more positive than 0 is stable isn't known, since that turns on an energy that this method can't give.", "These numbers aren't settled, and are only for information. The charges that came out stable are +2, −1 and −2. With the Fermi level at the valence-band top, the formation energy came out at 6.50 eV or less at a charge of 0. A bound isn't a run's energy, but that of the next charge with a weakly bound carrier added. Counted from the valence-band top, the runs put the level (+2/−1) at 0.79 eV.", "N₂ is taken as no richer than at 1000 K and 1 bar, and all else is at 0 K. With the Fermi level less than 1.71 eV below the conduction-band bottom its energy is below zero, so it would form until it had pushed the Fermi level back.", "Only the nearest neighbours are listed, so longer bonds may be left out. HSE06 often makes so wide a gap too narrow, by a few tenths of an eV or, in the widest, by over 2 eV, so levels may lie further from one edge or both than is given, and one just inside the true gap may be missed. The edges' error also passes into the formation energies of charged states, and of those with a shallow or localised carrier."]}, "run_times": {"this_property": ["Our DFT code, r²SCAN single point (12 atoms, 90 k-points): 3 s on 4 vCPUs (AMD EPYC 9R45).", "Our DFT code, HSE06 single point with band energies (12 atoms, 64 k-points, bands at 4 k-points): 15 s on 16 vCPUs (AMD EPYC).", "Our DFT code, r²SCAN single point with band energies (12 atoms, 216 k-points, bands at 4 k-points): 4 s on 4 vCPUs (AMD EPYC 9R45).", "Our DFT code, r²SCAN DFPT Γ-point phonons, permittivity and Born charges with their ground state (12 atoms, 90 k-points, further k-points of its own for the field's response): 14 s on 16 vCPUs (AMD EPYC).", "pydefect, finite-size charge corrections, 56 runs: 2 to 3 s each on 4 vCPUs, summing to 2.0 min.", "Its runs, timed or not, include those on the perfect crystal, and any on an element, but not those behind its hull of competing phases."]}}